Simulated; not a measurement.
{"formula": "PtCu5Zn6", "space_group": "Cmmm", "property": "electric field gradients and quadrupole couplings", "method": {"name": "r²SCAN", "program": "dft", "known_error": "These runs use's own PAW data, which differ from the ground state's."}, "notes": ["The gradients are for atoms at rest. Vzz is the tensor's principal value of largest size. A coupling is the size of eQVzz/h, for the isotope's tabulated quadrupole moment Q (Stone, IAEA, INDC(NDS)-0833, 2021). A site's number counts its element's sites in the structure's order.", "Spin–orbit coupling is left out, which can move the gradients at and beside Pt. In our tests it moved some heavy elements' by next to nothing, and Bi's in Bi₂Se₃ by over half.", "We haven't compared a gradient at Pt with measurement, so the known error doesn't cover it."], "caution": "Some of these results are doubtful; see the notes after them.", "structure": {"cell": {"a": 3.933, "b": 11.829, "c": 6.606}, "sites": [["Pt", "2a", 0, 0, 0], ["Cu", "2d", 0, 0, 0.5], ["Cu", "4i", 0, 0.3307, 0], ["Cu", "4j", 0, 0.3317, 0.5], ["Zn", "4l", 0, 0.5, 0.2587], ["Zn", "8n", 0, 0.1684, 0.2543]], "relaxed_in": "r²SCAN", "starting_structure": "a calculated one from the Alexandria database"}, "values": {"sites": {"Pt": {"Vzz_1e21_V_per_m2": -4.12, "asymmetry": 0.56, "Vzz_axis": "along b"}, "Cu1": {"Vzz_1e21_V_per_m2": 1.66, "asymmetry": 0.03, "isotope": "63Cu", "quadrupole_coupling_size_MHz": 8.84, "highest_NQR_line_MHz": 4.42}, "Cu2": {"Vzz_1e21_V_per_m2": 2.33, "asymmetry": 0.05, "isotope": "63Cu", "quadrupole_coupling_size_MHz": 12.4, "highest_NQR_line_MHz": 6.19}, "Cu3": {"Vzz_1e21_V_per_m2": 1.56, "asymmetry": 0.07, "isotope": "63Cu", "quadrupole_coupling_size_MHz": 8.31, "highest_NQR_line_MHz": 4.16}, "Zn1": {"Vzz_1e21_V_per_m2": 2.35, "asymmetry": 0.33, "isotope": "67Zn", "quadrupole_coupling_size_MHz": 6.93, "highest_NQR_line_MHz": 2.04}, "Zn2": {"Vzz_1e21_V_per_m2": -2.11, "asymmetry": 0.03, "isotope": "67Zn", "quadrupole_coupling_size_MHz": 6.22, "highest_NQR_line_MHz": 1.87}}}, "ground_state": {"method": "r²SCAN", "program": "dft", "energy_above_hull_meV_per_atom": 17, "magnetic_order": "none"}, "notes_on_the_results": {"notes": ["At Pt, a coarser mesh of k-points changes the gradient by 6%.", "By Löwdin's projections in the DFT code, Pt's d orbitals hold 9.38 electrons, and dxy + dx²−y² − (dxz + dyz)/2 − dz² is 0.00, with z along the axis of Vzz. These counts move charge from anions to cations, so they compare only between sites with like neighbours, and to about 0.03 electron. A positive imbalance makes Vzz more positive, but uneven p orbitals, which aren't counted, often outweigh it.", "The gradient at Pt is what is left of large parts that cancel.", "At Cu1, Cu2, Cu3, Zn1 and Zn2, a coarser mesh of k-points may change the gradient by up to a quarter, or by 0.04 × 10²¹ V/m² where it is small.", "The remaining notes are on the crystal's structure and ground state.", "The crystal's relaxation began in space group P-1 with 12 atoms in the primitive cell, and ended within 0.03 Å of the higher symmetry of space group Cmmm."]}, "run_times": {"this_property": ["r²SCAN single point with electric field gradients (12 atoms, 1,344 k-points): 68 s on 4 vCPUs (Intel Xeon).", "r²SCAN single point with electric field gradients on a coarser k-mesh as a check (12 atoms, 540 k-points): 40 s on 4 vCPUs (Intel Xeon).", "r²SCAN single point (12 atoms, 540 k-points): 83 s on 4 vCPUs (Intel Xeon).", "Together these used 13 vCPU-minutes."]}}